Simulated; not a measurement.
{"formula": "Ce2Rh2Ga", "space_group": "C2/c", "property": "relaxed structure and formation energy", "method": {"name": "r²SCAN", "program": "dft", "known_error": "On alloys and other crystals with few anions or none in our tests, it missed measured formation enthalpies by 0.05 eV per atom and volumes by 1.5% on average. Its competing phases and elements may have used any of our builds. Put on one zero, their energies agreed within 0.13 meV per atom in nine of ten, but about one magnetic run in fifty ended in another state."}, "notes": ["The hull is built from a list of measured and predicted phases of these elements, in the same method. Most of those were relaxed by a learned potential and then loosely by DFT, which in a few left the potential's cell as it was.", "In our tests the cohesive energies of 22 transition metals missed by 0.4 eV per atom on average, and a compound carries its elements' errors in proportion.", "The states at the Fermi level are averaged over about 0.1 eV.", "The formation energy is relative to fcc Ce, fcc Rh and α-Ga.", "r²SCAN leaves the 4f electron of trivalent Ce at the Fermi level, which can make an insulator a metal. A partly filled 4f shell has several states in r²SCAN, and a calculation can end in one that is up to 0.1 eV per atom above the lowest.", "r²SCAN can give a metal moments that are too large, or that the real one lacks, and can choose the wrong order.", "The moment on Ce is the spin alone, without the orbital moment, which opposes the spin and is usually larger."], "caution": "Some of these results are doubtful; see the notes after them.", "structure": {"cell": {"a": 10.109, "b": 5.401, "c": 7.979, "beta": 106.43}, "sites": [["Ce", "8f", 0.1464, 0.1639, 0.1467], ["Rh", "8f", 0.1309, 0.3627, 0.5149], ["Ga", "4e", 0, 0.6487, 0.25]], "relaxed_in": "r²SCAN", "before_relaxation": {"source": "a calculated one from the Open Quantum Materials Database", "space_group": "C2/c", "cell": {"a": 10.251, "b": 5.745, "c": 7.855, "beta": 104.42}, "sites": [["Ce", "8f", 0.1467, 0.1456, 0.1488], ["Rh", "8f", 0.1326, 0.3658, 0.5065], ["Ga", "4e", 0, 0.634, 0.25]]}}, "values": {"formation_energy_eV_per_atom": -0.832, "energy_above_hull_meV_per_atom": 23, "cohesive_energy_eV_per_atom": 5.16, "band_gap_eV": 0.0, "states_at_fermi_level_per_eV_per_atom": 1.19, "unenhanced_sommerfeld_coefficient_mJ_per_K2_per_mol_of_atoms": 2.81, "density_g_per_cm3": 8.83, "volume_Å3_per_atom": 20.89, "magnetic_order": "ferromagnetic", "kind_of_order_is_decided_in_this_method": false, "net_moment_μB_per_formula_unit": 1.68, "dimensions_of_bonding": 3, "is_polar": false, "nearest_neighbours_Å": {"Rh–Ga": 2.58, "Ce–Rh": 2.75}, "neighbours": {"Ce": "6 Rh at 2.75 to 3.32 Å, 4 Ga at 3.23 to 3.43 Å and 5 Ce at 3.53 to 3.77 Å", "Rh": "2 Ga at 2.58 and 2.65 Å, 6 Ce at 2.75 to 3.32 Å and 2 Rh at 2.77 and 2.98 Å", "Ga": "4 Rh (2 at 2.58 and 2 at 2.65 Å) and 8 Ce at 3.23 to 3.43 Å [distorted icosahedron]"}, "lowest_mixture_of_other_formulas": [{"formula": "CeRhGa", "space_group": "Pnma", "share_of_atoms": 0.6, "formation_energy_eV_per_atom": -0.895, "structure_is_from": "our own calculations"}, {"formula": "CeRh", "space_group": "Cmcm", "share_of_atoms": 0.4, "formation_energy_eV_per_atom": -0.794, "structure_is_from": "the Materials Project"}], "energy_above_that_mixture_meV_per_atom": 23}, "notes_on_the_results": {"notes": ["DFT reaches this structure both by itself and after a learned potential has taken the relaxation's first steps. No distortion of lower symmetry was looked for, except any that an order of spins or orbitals brings, so the crystal may be unstable against one.", "Another structure of this formula, one from Alexandria in space group Immm, lies 2 meV per atom below the crystal, which counts as a tie, and its volume is about 3% smaller.", "The magnetic order is undecided, since the lowest states are too close to rank with confidence."]}, "run_times": {"relaxation_and_ground_state": ["r²SCAN single point, 2 runs (10 atoms): 17 s (240 k-points, light settings) and 20 s (64 k-points, spin-polarised) on 4 vCPUs (AMD EPYC).", "r²SCAN single point, 16 runs (spin-polarised): from 13 s (10 atoms, 256 k-points, light settings) to 6.1 min (40 atoms, 64 k-points, light settings) on 16 vCPUs (AMD EPYC), summing to 16 min.", "r²SCAN relaxation, 4 runs (spin-polarised): from 26 s (10 atoms, 72 k-points, 6 steps) to 3.6 min (10 atoms, 400 k-points, 5 steps) on 16 vCPUs (AMD EPYC), summing to 6.2 min.", "r²SCAN single point (10 atoms, 48 k-points, spin-polarised): 2.6 min on 4 vCPUs (AMD EPYC).", "r²SCAN single point with band energies (10 atoms, 400 k-points, bands at 297 k-points, spin-polarised): 51 s on 16 vCPUs (AMD EPYC).", "Together these used 6.3 vCPU-hours."]}}